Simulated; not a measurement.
{"formula": "Sr2Ca2Bi2O", "space_group": "I4/mmm", "property": "Seebeck coefficient against doping and temperature", "of": {"carriers": "holes"}, "method": {"name": "Boltzmann equation at a constant relaxation time, on r²SCAN's bands with spin–orbit coupling and without rVV10", "program": "The DFT code and BoltzTraP2 26.3.1", "known_error": "In our tests on 18 doped crystals with gaps under 1 eV in r²SCAN, it missed 76 measured coefficients by 24 μV/K in the median, and nine in ten by under 100. Our checks add no k-points between the lines that a note describes, so a value can occasionally be off by several times what they show, above all where many bands cross near an edge, as in a supercell."}, "notes": ["Each mass is that of one parabolic band with as many holes and the same conductivity or Seebeck coefficient. Those are of the holes alone, and count the undoped crystal's own among them.", "The values without an axis are for grains of all orientations side by side.", "While one sign of carrier conducts, the coefficient depends on how the relaxation time changes with energy, and not on its length. The second set of values has scattering in proportion to the density of states, which in doped crystals missed measurements by more, nearly always falling short, and sometimes had the wrong sign.", "Doping only moves the Fermi level in the static crystal's bands, which is crude at 10²¹ per cm³. Phonon drag and polarons are left out, and whether the crystal can be so doped or so heated isn't calculated.", "The remaining notes are on the crystal's structure and ground state.", "Without spin–orbit coupling, the gap in r²SCAN+rVV10 of a compound of Pb, Bi or Po can be far wider than the real one, as it is in PbTe and Bi₂Te₃.", "With spin–orbit coupling a gap in r²SCAN+rVV10 is usually too narrow, so it needn't be nearer the real one than the gap without."], "caution": "Some of these results are doubtful; see the notes after them.", "values": {"net_doping_per_cm3": [1e+18, 1e+19, 1e+20, 1e+21], "seebeck_coefficient_microvolt_per_K": {"300 K": [366, 189, 73, null], "600 K": [481, 292, 127, null], "900 K": [272, 344, 168, 47]}, "seebeck_coefficient_with_scattering_by_density_of_states_microvolt_per_K": {"300 K": [293, 116, 38, null], "600 K": [395, 211, 72, null], "900 K": [83, 262, 105, -14]}, "seebeck_coefficient_by_axis_microvolt_per_K": {"a": {"300 K": [365, 187, 70, null], "600 K": [476, 287, 123, null], "900 K": [266, 339, 164, 49]}, "c": {"300 K": [406, 235, 103, null], "600 K": [540, 349, 164, null], "900 K": [334, 391, 201, 33]}}, "conductivity_over_relaxation_time_1e18_per_ohm_m_s": {"300 K": [0.11, 1.0, 8.5, null], "600 K": [0.093, 0.9, 7.8, null], "900 K": [0.13, 0.79, 7.1, 38]}, "conductivity_over_relaxation_time_by_axis_1e18_per_ohm_m_s": {"a": {"300 K": [0.16, 1.5, 12, null], "600 K": [0.13, 1.3, 11, null], "900 K": [0.18, 1.1, 9.5, 49]}, "c": {"300 K": [0.015, 0.15, 2.3, null], "600 K": [0.019, 0.2, 2.3, null], "900 K": [0.035, 0.22, 2.3, 16]}}, "undoped_seebeck_coefficient_microvolt_per_K": {"300 K": -83, "600 K": -46, "900 K": -28}, "undoped_seebeck_coefficient_with_scattering_by_density_of_states_microvolt_per_K": {"300 K": -341, "600 K": -244, "900 K": -181}, "undoped_seebeck_coefficient_by_axis_microvolt_per_K": {"a": {"300 K": -68, "600 K": -45, "900 K": -33}, "c": {"300 K": -330, "600 K": -58, "900 K": 28}}, "undoped_conductivity_over_relaxation_time_1e18_per_ohm_m_s": {"300 K": 8.8e-06, "600 K": 0.0088, "900 K": 0.11}, "undoped_conductivity_over_relaxation_time_by_axis_1e18_per_ohm_m_s": {"a": {"300 K": 1.2e-05, "600 K": 0.012, "900 K": 0.16}, "c": {"300 K": 1.5e-06, "600 K": 0.0019, "900 K": 0.028}}, "undoped_carriers_of_each_sign_per_cm3": {"300 K": 35000000000000.0, "600 K": 4.2e+16, "900 K": 6.3e+17}, "fermi_level_below_the_valence_band_top_eV": {"300 K": [-0.04, 0.03, 0.16, null], "600 K": [-0.15, -0.03, 0.14, null], "900 K": [-0.27, -0.11, 0.1, 0.5]}, "conductivity_mass_in_electron_masses": {"300 K": [0.25, 0.27, 0.33, null], "600 K": [0.3, 0.31, 0.36, null], "900 K": [0.35, 0.36, 0.4, 0.74]}, "seebeck_mass_in_electron_masses": {"300 K": [0.37, 0.41, 0.54, null], "600 K": [0.46, 0.48, 0.52, null], "900 K": [0.5, 0.5, 0.52, 0.52]}, "highest_power_factor_over_relaxation_time_1e10_W_per_m_K2_s": {"300 K": 5.0, "600 K": 13, "900 K": 20}, "doping_at_that_power_factor_per_cm3": {"300 K": 6e+19, "600 K": 8e+19, "900 K": 1e+20}, "seebeck_coefficient_at_that_power_factor_microvolt_per_K": {"300 K": 99, "600 K": 144, "900 K": 157}, "with_a_coefficient_of_at_least_100_microvolt_per_K": {"highest_power_factor_over_relaxation_time_1e10_W_per_m_K2_s": {"300 K": 5.0}, "doping_at_that_power_factor_per_cm3": {"300 K": 5e+19}, "seebeck_coefficient_at_that_power_factor_microvolt_per_K": {"300 K": 101}}, "gap_of_these_bands_eV": 0.61}, "structure": {"cell": {"a": 4.817, "c": 17.079}, "sites": [["Sr", "4e", 0, 0, 0.1641], ["Ca", "4c", 0, 0.5, 0], ["Bi", "4e", 0, 0, 0.3653], ["O", "2a", 0, 0, 0]], "relaxed_in": "r²SCAN+rVV10", "starting_structure": "a calculated one, made by putting other elements into a structure from the Materials Project or the Crystallography Open Database and relaxing it with the learned potential PET-OMat"}, "ground_state": {"method": "r²SCAN+rVV10", "program": "dft", "energy_above_hull_meV_per_atom": 0, "magnetic_order": "none"}, "notes_on_the_results": {"notes": ["The undoped crystal's own electrons and holes change the coefficient by 10 μV/K or more up to 10¹⁸ per cm³ at 900 K, and the second set's often at heavier doping and lower temperature too. Those values hang on the gap, and on giving electrons and holes the same relaxation time. r²SCAN usually makes a gap too narrow. HSE06 gives these bands a gap of 0.75 eV.", "The bands have a gap of 0.61 eV, against a gap of 1.12 eV without spin–orbit coupling.", "Within 0.3 eV of their top, the valence bands have maxima at Γ (one valley) and at Γ (one valley, 0.10 eV lower).", "The sums count the calculated bands' states within 1.2 eV of the band edges, with BoltzTraP2's limit on the Fermi function's argument (fd._FD_XMAX) set to 60. For the second set, our script finds the mean squared velocity at each energy in bins of 0.005 meV, on up to eight randomly shifted k-meshes.", "BoltzTraP2 interpolated the bands from 170 k-points that symmetry leaves distinct, and misses further points near the edges by about 1 meV. The crystal's lattice planes lie up to 8.5 Å apart, so each k-point near a band edge was put on a line of 12 across the zone, at right angles to those planes. As a check, the sums were repeated with lines of half as many, and with a Fourier series that is smoother from one line to the next, each time with other random shifts. That changes the given tables of Seebeck coefficients and conductivities by 3% or less, with a coefficient's size taken as at least 86 μV/K and at most 500.", "The undoped values hang on the gap, and the coefficient above all on the assumption that electrons and holes have the same relaxation time. At 300 and 600 K they hold only for a perfect crystal, since a real one's defects can outnumber so few carriers.", "A null Seebeck coefficient at one doping is where the Fermi level would lie over 0.5 eV beyond the gap, which wasn't calculated.", "The highest power factor is sought among the dopings of 10¹⁷ to 10²¹ per cm³ that give the coefficient the carriers' own sign, and leave the Fermi level within 0.5 eV of the gap. At 300 K its coefficient is under 100 μV/K in size, so the carriers' own conduction of heat would leave a poor thermoelectric."]}, "run_times": {"this_property": ["r²SCAN single point, 2 runs (7 atoms): 5 s (75 k-points) and 7 s (243 k-points) on 4 vCPUs (AMD EPYC).", "r²SCAN single point with band energies, 2 runs (7 atoms, 75 k-points): 5 s (bands at 6 k-points) and 10 s (bands at 39 k-points) on 4 vCPUs (AMD EPYC).", "r²SCAN+SOC single point with band energies, 4 runs (7 atoms, 75 k-points): from 10 s (bands at 30 k-points) to 18 s (bands at 39 k-points) on 16 vCPUs (AMD EPYC), summing to 51 s.", "r²SCAN+SOC single point with band energies (7 atoms, 75 k-points, bands at 63 k-points): 68 s on 4 vCPUs (Intel Xeon).", "BoltzTraP2, band interpolation and Boltzmann transport, 3 runs (7 atoms, 8 bands): from 13 s to 24 s (both of those: 170 irreducible k-points) on 4 vCPUs (AMD EPYC), summing to 53 s.", "BoltzTraP2, band interpolation and search for valleys (7 atoms, 8 bands, 113 irreducible k-points): 5 s on 4 vCPUs (AMD EPYC).", "Together these used 24 vCPU-minutes."]}}